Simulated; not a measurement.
{"formula": "Sr3Ir2Sb3", "space_group": "Cmcm", "property": "Mössbauer parameters", "of": {"nucleus": "193Ir"}, "method": {"name": "r²SCAN+rVV10", "program": "dft", "known_error": "These runs use's own PAW data, which differ from the ground state's."}, "notes": ["Spin–orbit coupling is left out, which can move the gradients at and beside Ir and Sb. In our tests it moved some heavy elements' by next to nothing, and Bi's in Bi₂Se₃ by over half."], "structure": {"cell": {"a": 4.619, "b": 11.652, "c": 15.614}, "sites": [["Sr", "4c", 0, 0.1385, 0.25], ["Sr", "8f", 0, 0.4259, 0.1088], ["Ir", "8f", 0, 0.2894, 0.6022], ["Sb", "4c", 0, 0.8354, 0.25], ["Sb", "8f", 0, 0.1476, 0.0361]], "relaxed_in": "r²SCAN+rVV10", "starting_structure": "a calculated one from the Alexandria database"}, "values": {"sites": {"Ir": {"isomer_shift_mm_per_s": -0.21, "quadrupole_splitting_mm_per_s": 2.2, "Vzz_1e21_V_per_m2": 14.3, "asymmetry": 0.04, "Vzz_axis": "towards a neighbouring Sb"}}}, "ground_state": {"method": "r²SCAN+rVV10", "program": "dft", "energy_above_hull_meV_per_atom": 87, "magnetic_order": "none"}, "notes_on_the_results": {"notes": ["The parameters are for atoms at rest. Velocities are for the γ ray of 73 keV. The splitting has the sign of eQVzz, for the ground level's tabulated quadrupole moment Q of +751 mb (Stone, IAEA, INDC(NDS)-0833, 2021).", "By Löwdin's projections in the DFT code, Ir's d orbitals hold 8.23 electrons, and dxy + dx²−y² − (dxz + dyz)/2 − dz² is −0.02, with z along the axis of Vzz. These counts move charge from anions to cations, so they compare only between sites with like neighbours, and to about 0.03 electron. A positive imbalance makes Vzz more positive, but uneven p orbitals, which aren't counted, often outweigh it.", "The isomer shift is against Ir metal, from the density at the nucleus by a straight line that is fitted to the measured shifts of 7 sites. So few sites make the known error itself unsure, and five of them are complex ions, which we calculated in salts of our own choice."]}, "run_times": {"this_property": ["r²SCAN+rVV10 single point with electric field gradients (16 atoms, 480 k-points): 2.7 min on 4 vCPUs (Intel Xeon).", "r²SCAN+rVV10 single point with electric field gradients on a coarser k-mesh as a check (16 atoms, 288 k-points): 3.0 min on 4 vCPUs (Intel Xeon).", "r²SCAN+rVV10 single point (16 atoms, 288 k-points): 42 s on 16 vCPUs (Intel Xeon).", "Together these used 34 vCPU-minutes."]}}